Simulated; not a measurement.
{"formula": "TiRhSn", "space_group": "P6_3/mmc", "property": "optical response and colour of a metal", "method": {"name": "r²SCAN", "program": "dft", "known_error": "In our tests on 21 metals, its reflectance near 633 nm missed the measured one by 4 percentage points in the median, but by 19 to 28 in copper, TiN and AuAl₂, and in an earlier test by 38 in VN."}, "notes": ["The spectrum is that of independent particles, without local fields or spin–orbit coupling. The free electrons' damping isn't calculated, but taken as 0.1 eV. The transitions between bands are smeared by 0.1 eV, and their lifetimes, which would smooth peaks and dips, are left out.", "A reflectance is a flat surface's at normal incidence, and the colour is that of its mirror reflection in daylight. They and ε are means over polarisations. The film is free-standing and has that mean ε, and the sunlight is AM1.5G. The sphere is far smaller than the wavelength, and a value for a range is a mean over photon energy.", "These are the figures of the magnetic order that is given, and can change much with that order. The plasma energy and colour can be far off if the moments are false. Its magnetic order, with its orbitals, has less symmetry than the structure, and so adds to any difference between polarisations. Domains, or warmth, would average that part out.", "The lowest plasmon is taken as the first energy at which ε₁ rises through zero with an ε₂ under 2, or under 5 if that zero is sharp. The strongest peak of energy loss can lie far higher. Over 8 eV ε₁ often grazes zero, so the plasmon can be many eV wide, and another zero could have counted. Its energy hasn't been tested against measurement.", "The remaining notes are on the crystal's structure and ground state.", "r²SCAN puts grey tin, the reference for Sn, about 0.1 eV per atom too far below white tin, the metal (against the real difference in Mehl et al., arXiv:2010.07168). So a metal's formation energy can be about 0.1 eV too high for each Sn atom, as our fit to measured intermetallics also finds, with a wide scatter. That changes its energy above the hull only where elemental Sn is a competing phase."], "caution": "The crystal's structure or ground state is in some doubt; see the notes after the results.", "values": {"unscreened_plasma_energy_of_free_electrons_eV": 3.47, "least_unscreened_plasma_energy_over_polarisations_eV": 3.36, "polarisation_of_plasmon_and_onset": "none, as they are those of the mean ε", "lowest_plasmon_eV": 18.52, "interband_onset_eV": null, "reflectance_percent": {"450 nm": 47, "550 nm": 49, "633 nm": 53, "650 nm": 54}, "permittivity_at_633_nm": {"ε1": -0.97, "ε2": 17}, "interband_ε2": {"0.5 eV": 47, "0.75 eV": 27, "1 eV": 36, "1.25 eV": 23, "1.5 eV": 20, "2 eV": 16, "3 eV": 15, "5 eV": 10}, "plasmonic_quality_−ε1/ε2_at_633_nm": 0.06, "colour_CIELAB": {"L*": 76, "a*": 3, "b*": 3, "C*": 4}, "sunlight_absorbed_by_an_opaque_piece_percent": 44, "daylight_through_a_10_nm_film_percent": 32, "width_of_hyperbolic_range_eV": 0.0, "absorption_of_a_small_sphere_in_water_um2_per_um3": {"400 to 700 nm": 15, "700 to 1350 nm": 5.0}, "mean_interband_ε2_from_800_to_2500_nm": 28}, "structure": {"cell": {"a": 4.568, "c": 5.575}, "sites": [["Ti", "2a", 0, 0, 0], ["Rh", "2c", "1/3", "2/3", 0.25], ["Sn", "2d", "1/3", "2/3", 0.75]], "relaxed_in": "r²SCAN", "starting_structure": "a calculated one from the Alexandria database"}, "ground_state": {"method": "r²SCAN", "program": "dft", "energy_above_hull_meV_per_atom": 74, "magnetic_order": "antiferromagnetic"}, "notes_on_the_results": {"notes": ["The free electrons' plasma energy is 3.47 eV (3.4 across c and 3.7 along c). The mean ε₁ first rises through zero at 2.20 eV, but with an ε₂ of 13 that is too damped to count as a plasmon. The lowest zero that is sharp, or has little loss, is the plasmon at 18.52 eV.", "Up to 8 eV, the mean ε₂ of the transitions between bands has local peaks of 15 at 3.0 eV and 8.2 at 6.8 eV. It is already over 1 at 0.3 eV, the lowest energy that is looked at, so no onset is given. A clear window, in which it stays under 1 just above the plasmon, is looked for only where the plasmon lies under 5 eV.", "At 633 nm, by axis, ε is 3.4 + 17i across c and −9.7 + 17i along c. Depending on the polarisation, it reflects 48% across c and 65% along c, a contrast of 17 points.", "The absorption of a small sphere of it in water has no strong, clear peak between 0.5 and 5 eV, but rises to 54 μm² per μm³ by 5 eV. The sphere's plasmon needs ε₁ near −3.5 and a small ε₂.", "From 0.72 eV to 2.92 eV, ε₁ is negative for one polarisation and positive for another, and that is the widest of several such stretches. But to count as hyperbolic it has to be larger in size than ε₂ in both, and no such range is 0.05 eV wide. Within that stretch it comes nearest at 2.37 eV, where ε is 7.7 + 13i across c and −6.7 + 11i along c.", "The remaining notes are on the crystal's structure and ground state.", "Another structure of this formula, one from Alexandria in space group Cm, lies 65 meV per atom below the crystal.", "Only some starts reach its moments, and DFT often gives such a metal moments that the real one lacks, so this one's may not be real.", "In its magnetic order, a distortion shifts atoms by up to 0.01 Å, which is averaged out in the structure that is given."]}, "run_times": {"this_property": ["r²SCAN single point with independent-particle optics (12 atoms, 605 k-points, 188 bands, k·p interpolation between the k-points, spin-polarised): 2.1 min on 16 vCPUs (Intel Xeon)."]}}